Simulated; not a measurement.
{"material": "Pb(001) on Mg₂SiO₄(100) (olivine structure)", "family": "metal films on oxides and halides", "design": {"metal": "Pb(001)", "substrate": "Mg2SiO4(100)"}, "interface": "Pb(001) on Mg₂SiO₄(100) (olivine structure)", "metal_structure": "fcc", "model": "A clean film on a clean face, at 0 K. It is strained to a common cell with at least six of its atoms to a layer, and never to a smaller one or a multiple of that, even where the two lattices match, so it usually meets the face at many different sites. The work of adhesion is the work to part them, or twice the metal's surface energy if that is less. The contact angle follows from it by the Young–Dupré equation.", "method": "r²SCAN+rVV10 with PAW at 450 eV, in the DFT code. The learned potential PET-MAD searched for the face's reconstruction and the film's placing, and DFT relaxed the lowest that it found, with the ceramic's lower half held and the film's outer layers rigid. There is no dipole correction. Each material's crystal and surface energy, and an insulator's band edges, were calculated once beforehand, and aren't among this design's timed runs.", "check_against_measurements": {"summary": "The work of adhesion was compared with published wetting, mostly read at second hand (Harding 1970, Ogino 1973, Li 1992, Gladkikh 2015, and others). Nearly all is of liquid drops, whose works were divided by 0.78, the median ratio of the liquids' measured tensions to the calculated surface energies. On 46 pairs, changes were 0.73 J/m² off, against 0.84 for predicting none, but changes of substrate alone were no better than predicting none, and Fe, Co and Ni on silica came out about 1 J/m² too low. So the least change is supported only for a change of metal. A single contact angle, fitted to all pairs, does better, at 0.60. Pairs that reacted in the laboratory were left out, though some are allowed here, such as Ti on MgO. The angle was not scored, and the height and the barrier are unchecked. Three pairs that were found later, on Y₂O₃ and BaTiO₃, were missed by 0.4 to 0.6 J/m², and leave those figures nearly as they are. Only 16 of the listed crystals were compared, so the rest are unchecked, as are films of Sb, Bi and compounds.", "properties": {"work of adhesion": {"bar": "missed, with an error in a change of 0.73 J/m² where at most 0.45 was allowed, and 73% of signs right where 80% were needed", "least_change_taken_as_resolved": "0.8 J/m²"}}, "failed": {"a work of adhesion's change between two substrates": "an error in a change of 0.68 J/m², against a bar of 0.45 and 0.60 for predicting no change"}}, "work_of_adhesion_J_per_m2": 0.5, "work_to_part_J_per_m2": 0.5, "work_to_part_before_sides_relax_J_per_m2": 0.61, "work_to_part_by_PET_MAD_J_per_m2": 0.29, "given_back_as_sides_relax_J_per_m2": {"film": 0.07, "ceramic": 0.05}, "contact_angle_degrees": 86, "metal_surface_energy_J_per_m2": 0.47, "ceramic_surface_energy_mean_of_both_faces_J_per_m2": 1.37, "first_layer_above_highest_ceramic_atom_angstrom": 2.51, "first_layer_to_nearest_ceramic_atom": {"Pb–Mg": {"least_angstrom": 2.97, "mean_angstrom": 3.36, "film_atoms": 7, "film_atoms_near_the_least": 3, "near_means_within_angstrom": 0.35}, "Pb–O": {"least_angstrom": 2.69, "mean_angstrom": 3.26, "film_atoms": 7, "film_atoms_near_the_least": 3, "near_means_within_angstrom": 0.35}, "Pb–Si": {"least_angstrom": 3.49, "mean_angstrom": 4.14, "film_atoms": 7, "film_atoms_near_the_least": 2, "near_means_within_angstrom": 0.35}}, "in_the_top_angstrom_of_a_cell_of_the_bare_face": "1 Mg, 2 O and 1 Si", "area_angstrom2": 84.7, "film_principal_strains": [0.0184, -0.0312], "angle_as_laid_between_film_shortest_in_plane_bond_and_face_shortest_repeat_degrees": 14.1, "k_mesh": [4, 3, 1], "electron_barrier_with_HSE06_edges_eV": 3.56, "ceramic_HSE06_gap_on_its_mesh_eV": 6.75, "barrier_range_over_the_middle_atoms_eV": 0.3, "barrier_definition": "The bulk's HSE06 conduction edge, lined up on the electrostatic potential at the slab's middle atoms, less the slab's r²SCAN+rVV10 Fermi level. The range is the span of those atoms' line-ups. That span is between single sites of a thin, relaxed slab, and isn't the mean's error. In 173 test designs the innermost atoms alone moved the mean by at most about 0.25 eV.", "bulk_HSE06_and_r2SCAN_edges_seconds_on_16_CPUs": 66, "crystals": ["Mg₂SiO₄ is indexed in Pnma, with a = 10.146 Å, b = 5.956 Å, c = 4.743 Å, as DFT relaxed it. It started from the Crystallography Open Database's entry 9014297, which PET-MAD relaxed first."], "structure_relaxed_by_PET_MAD": {"cell_angstrom": [[-5.956, 4.743, 0.0], [-5.956, -9.486, 0.0], [0.0, 0.0, 30.264]], "elements": ["Mg", "Mg", "Mg", "O", "O", "O", "O", "O", "O", "Si", "Si", "Si", "O", "O", "O", "O", "O", "O", "Mg", "Mg", "Mg", "Mg", "Mg", "Mg", "O", "O", "O", "O", "O", "O", "Si", "Si", "Si", "O", "O", "O", "O", "O", "O", "Mg", "Mg", "Mg", "Mg", "Mg", "Mg", "O", "O", "O", "O", "O", "O", "Si", "Si", "Si", "O", "O", "O", "O", "O", "O", "Mg", "Mg", "Mg", "Mg", "Mg", "Mg", "O", "O", "O", "O", "O", "O", "Si", "Si", "Si", "O", "O", "O", "O", "O", "O", "Mg", "Mg", "Mg", "Pb", "Pb", "Pb", "Pb", "Pb", "Pb", "Pb", "Pb", "Pb", "Pb", "Pb", "Pb", "Pb", "Pb", "Pb", "Pb", "Pb", "Pb", "Pb", "Pb", "Pb", "Pb", "Pb", "Pb", "Pb", "Pb", "Pb", "Pb"], "positions_angstrom": [[-7.447, -2.17, 5.5], [-7.447, -6.914, 5.5], [-1.492, -2.17, 5.5], [-9.093, -1.334, 5.678], [-9.093, -6.077, 5.678], [-3.137, -1.334, 5.678], [-5.801, -6.078, 5.678], [-5.801, 3.409, 5.678], [-5.801, -1.334, 5.678], [-4.469, -6.73, 6.356], [-4.469, 2.757, 6.356], [-4.469, -1.987, 6.356], [-10.424, -3.578, 6.511], [-4.469, 1.166, 6.511], [-4.469, -3.578, 6.511], [-7.447, -3.488, 6.859], [-7.447, -8.232, 6.859], [-7.447, 1.255, 6.859], [-5.908, -4.72, 7.341], [-11.864, -4.72, 7.341], [-5.908, 0.024, 7.341], [-8.986, -4.72, 7.342], [-3.03, 0.024, 7.342], [-3.03, -4.72, 7.342], [-4.469, -6.024, 7.875], [-4.469, 3.463, 7.875], [-4.469, -1.28, 7.875], [-7.446, -1.132, 8.245], [-7.446, -5.875, 8.245], [-1.491, -1.132, 8.245], [-7.446, -2.739, 8.363], [-7.446, -7.482, 8.363], [-7.446, 2.004, 8.363], [-8.743, -3.445, 9.05], [-2.788, 1.299, 9.05], [-2.788, -3.445, 9.05], [-6.149, -3.444, 9.05], [-6.149, -8.188, 9.05], [-6.149, 1.299, 9.05], [-10.422, -2.413, 9.618], [-4.467, 2.33, 9.618], [-4.467, -2.413, 9.618], [-7.448, -0.041, 10.215], [-7.447, -4.781, 10.216], [-1.493, -0.04, 10.211], [-9.126, -1.073, 10.763], [-9.132, -5.814, 10.766], [-3.175, -1.072, 10.752], [-5.763, -5.816, 10.756], [-5.766, 3.671, 10.766], [-5.766, -1.07, 10.758], [-4.469, -5.107, 11.454], [-10.427, -5.104, 11.462], [-4.469, -0.362, 11.45], [-10.426, -3.494, 11.533], [-4.468, 1.247, 11.542], [-4.465, -3.497, 11.529], [-7.435, -3.651, 11.926], [-1.512, 1.083, 11.928], [-7.442, 1.076, 11.944], [-5.987, -2.36, 12.474], [-5.994, -7.105, 12.476], [-5.986, 2.382, 12.482], [-8.9, -2.359, 12.483], [-8.904, -7.095, 12.481], [-2.946, -2.367, 12.461], [-4.468, -5.844, 12.954], [-10.426, -5.841, 12.968], [-4.465, -1.114, 12.946], [-7.44, -1.223, 13.325], [-7.445, -5.963, 13.294], [-1.499, -1.233, 13.295], [-7.443, -4.369, 13.437], [-1.489, 0.359, 13.431], [-7.446, 0.37, 13.46], [-8.782, -3.723, 14.099], [-2.826, 0.994, 14.144], [-2.834, -3.718, 14.128], [-6.102, -3.727, 14.123], [-6.112, -8.471, 14.092], [-6.097, 1.013, 14.131], [-10.423, -4.594, 14.452], [-4.468, 0.069, 14.456], [-4.472, -4.644, 14.462], [-6.344, -1.754, 16.765], [-2.982, -2.273, 16.756], [-5.667, 1.751, 16.953], [-7.278, -5.086, 17.141], [-3.864, -5.852, 17.232], [-8.142, -8.378, 16.92], [-10.747, -4.475, 17.445], [-7.648, 0.36, 19.297], [-4.316, -0.314, 19.338], [-1.016, -1.011, 19.511], [-8.458, -3.033, 19.504], [-5.053, -3.592, 19.325], [-9.418, -6.503, 19.554], [-6.001, -7.047, 19.557], [-6.43, -1.671, 22.287], [-3.027, -2.348, 22.287], [-5.579, 1.717, 22.287], [-7.281, -5.059, 22.287], [-3.878, -5.736, 22.287], [-8.132, -8.447, 22.287], [-10.684, -4.381, 22.287], [-7.706, 0.362, 24.764], [-4.303, -0.316, 24.764], [-0.9, -0.993, 24.764], [-8.557, -3.026, 24.764], [-5.154, -3.704, 24.764], [-9.408, -6.414, 24.764], [-6.004, -7.092, 24.764]]}, "structure_relaxed_by_DFT": {"cell_angstrom": [[-5.956, 4.743, 0.0], [-5.956, -9.486, 0.0], [0.0, 0.0, 30.264]], "elements": ["Mg", "Mg", "Mg", "O", "O", "O", "O", "O", "O", "Si", "Si", "Si", "O", "O", "O", "O", "O", "O", "Mg", "Mg", "Mg", "Mg", "Mg", "Mg", "O", "O", "O", "O", "O", "O", "Si", "Si", "Si", "O", "O", "O", "O", "O", "O", "Mg", "Mg", "Mg", "Mg", "Mg", "Mg", "O", "O", "O", "O", "O", "O", "Si", "Si", "Si", "O", "O", "O", "O", "O", "O", "Mg", "Mg", "Mg", "Mg", "Mg", "Mg", "O", "O", "O", "O", "O", "O", "Si", "Si", "Si", "O", "O", "O", "O", "O", "O", "Mg", "Mg", "Mg", "Pb", "Pb", "Pb", "Pb", "Pb", "Pb", "Pb", "Pb", "Pb", "Pb", "Pb", "Pb", "Pb", "Pb", "Pb", "Pb", "Pb", "Pb", "Pb", "Pb", "Pb", "Pb", "Pb", "Pb", "Pb", "Pb", "Pb", "Pb"], "positions_angstrom": [[-7.447, -2.17, 5.5], [-7.447, -6.914, 5.5], [-1.492, -2.17, 5.5], [-9.093, -1.334, 5.678], [-9.093, -6.077, 5.678], [-3.137, -1.334, 5.678], [-5.801, -6.078, 5.678], [-5.801, 3.409, 5.678], [-5.801, -1.334, 5.678], [-4.469, -6.73, 6.356], [-4.469, 2.757, 6.356], [-4.469, -1.987, 6.356], [-10.424, -3.578, 6.511], [-4.469, 1.166, 6.511], [-4.469, -3.578, 6.511], [-7.447, -3.488, 6.859], [-7.447, -8.232, 6.859], [-7.447, 1.255, 6.859], [-5.908, -4.72, 7.341], [-11.864, -4.72, 7.341], [-5.908, 0.024, 7.341], [-8.986, -4.72, 7.342], [-3.03, 0.024, 7.342], [-3.03, -4.72, 7.342], [-4.469, -6.024, 7.875], [-4.469, 3.463, 7.875], [-4.469, -1.28, 7.875], [-7.446, -1.132, 8.245], [-7.446, -5.875, 8.245], [-1.491, -1.132, 8.245], [-7.446, -2.739, 8.363], [-7.446, -7.482, 8.363], [-7.446, 2.004, 8.363], [-8.743, -3.445, 9.05], [-2.788, 1.299, 9.05], [-2.788, -3.445, 9.05], [-6.149, -3.444, 9.05], [-6.149, -8.188, 9.05], [-6.149, 1.299, 9.05], [-10.422, -2.413, 9.618], [-4.467, 2.33, 9.618], [-4.467, -2.413, 9.618], [-7.45, -0.042, 10.196], [-7.449, -4.782, 10.196], [-1.495, -0.042, 10.191], [-9.128, -1.076, 10.76], [-9.133, -5.814, 10.763], [-3.174, -1.074, 10.752], [-5.773, -5.819, 10.759], [-5.775, 3.67, 10.764], [-5.771, -1.071, 10.758], [-4.473, -5.114, 11.448], [-10.432, -5.109, 11.454], [-4.471, -0.367, 11.446], [-10.436, -3.5, 11.547], [-4.468, 1.242, 11.547], [-4.47, -3.503, 11.536], [-7.443, -3.66, 11.926], [-1.522, 1.078, 11.935], [-7.45, 1.072, 11.938], [-5.996, -2.362, 12.452], [-6.006, -7.103, 12.463], [-5.994, 2.375, 12.46], [-8.902, -2.36, 12.469], [-8.909, -7.093, 12.461], [-2.948, -2.371, 12.441], [-4.474, -5.855, 12.949], [-10.433, -5.853, 12.958], [-4.466, -1.121, 12.942], [-7.444, -1.227, 13.32], [-7.456, -5.97, 13.308], [-1.5, -1.243, 13.299], [-7.451, -4.372, 13.435], [-1.494, 0.348, 13.428], [-7.45, 0.367, 13.449], [-8.782, -3.72, 14.11], [-2.83, 0.975, 14.167], [-2.831, -3.721, 14.136], [-6.112, -3.73, 14.128], [-6.133, -8.472, 14.115], [-6.101, 1.009, 14.121], [-10.428, -4.591, 14.407], [-4.486, 0.05, 14.443], [-4.474, -4.64, 14.427], [-6.289, -1.675, 16.76], [-2.971, -2.226, 16.739], [-5.598, 1.787, 16.963], [-7.242, -5.07, 16.964], [-3.865, -5.878, 17.142], [-8.098, -8.324, 16.761], [-10.738, -4.454, 17.358], [-7.633, 0.338, 19.201], [-4.263, -0.29, 19.325], [-0.988, -1.005, 19.421], [-8.479, -3.091, 19.385], [-5.045, -3.572, 19.204], [-9.373, -6.485, 19.452], [-6.006, -7.002, 19.448], [-6.422, -1.672, 22.046], [-3.019, -2.35, 22.046], [-5.572, 1.716, 22.046], [-7.273, -5.06, 22.046], [-3.87, -5.738, 22.046], [-8.124, -8.448, 22.046], [-10.677, -4.383, 22.046], [-7.699, 0.36, 24.523], [-4.296, -0.317, 24.523], [-0.892, -0.995, 24.523], [-8.55, -3.028, 24.523], [-5.146, -3.705, 24.523], [-9.4, -6.416, 24.523], [-5.997, -7.093, 24.523]]}, "run_times": ["search of a film's placings with PET-MAD (112 atoms): 67 s on 16 vCPUs (AMD EPYC).", "r²SCAN+rVV10 relaxation of a slab, 5 runs (28 to 112 atoms): 28 to 358 s each on 16 vCPUs (AMD EPYC, Intel Xeon).", "r²SCAN+rVV10 levels of a slab (112 atoms): 79 s on 16 vCPUs (AMD EPYC)."]}